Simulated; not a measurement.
{"formula": "CuAl2Se4", "space_group": "I-42m", "property": "optical response and colour of a metal", "method": {"name": "r²SCAN", "program": "dft", "known_error": "In our tests on 21 metals, its reflectance near 633 nm missed the measured one by 4 percentage points in the median, but by 19 to 28 in copper, TiN and AuAl₂, and in an earlier test by 38 in VN."}, "notes": ["The spectrum is that of independent particles, without local fields or spin–orbit coupling. The free electrons' damping isn't calculated, but taken as 0.1 eV. The transitions between bands are smeared by 0.1 eV, and their lifetimes, which would smooth peaks and dips, are left out.", "A reflectance is a flat surface's at normal incidence, and the colour is that of its mirror reflection in daylight. They and ε are means over polarisations. The film is free-standing and has that mean ε, and the sunlight is AM1.5G. The sphere is far smaller than the wavelength, and a value for a range is a mean over photon energy. The dip is the lowest clear local minimum from 390 to 750 nm, and its place is only rough.", "The lowest plasmon is taken as the first energy at which ε₁ rises through zero with an ε₂ under 2, or under 5 if that zero is sharp. The strongest peak of energy loss can lie far higher."], "structure": {"cell": {"a": 5.301, "c": 11.65}, "sites": [["Cu", "2a", 0, 0, 0], ["Al", "4d", 0, 0.5, 0.25], ["Se", "8i", 0.239, 0.239, 0.3784]], "relaxed_in": "r²SCAN", "starting_structure": "a calculated one from the Alexandria database"}, "values": {"unscreened_plasma_energy_of_free_electrons_eV": 2.53, "least_unscreened_plasma_energy_over_polarisations_eV": 1.32, "polarisation_of_plasmon_and_onset": "across c", "lowest_plasmon_eV": 1.26, "interband_onset_eV": null, "width_of_clear_window_above_plasmon_eV": 0.0, "reflectance_percent": {"450 nm": 15, "550 nm": 11, "633 nm": 11, "650 nm": 11}, "permittivity_at_633_nm": {"ε1": 3.3, "ε2": 1.4}, "dip_in_reflectance": {"wavelength_nm": 720, "reflectance_percent": 8}, "interband_ε2": {"0.5 eV": 7.7, "0.75 eV": 3.7, "1 eV": 0.26, "1.25 eV": 1.1, "1.5 eV": 2.5, "2 eV": 1.2, "3 eV": 0.36, "5 eV": 7.8}, "colour_CIELAB": {"L*": 40, "a*": 1, "b*": -10, "C*": 10}, "sunlight_absorbed_by_an_opaque_piece_percent": 75, "daylight_through_a_10_nm_film_percent": 90, "width_of_hyperbolic_range_eV": 0.47, "absorption_of_a_small_sphere_in_water_um2_per_um3": {"400 to 700 nm": 3.0, "700 to 1350 nm": 17}, "mean_interband_ε2_from_800_to_2500_nm": 2.5}, "ground_state": {"method": "r²SCAN", "program": "dft", "energy_above_hull_meV_per_atom": 40, "magnetic_order": "none"}, "notes_on_the_results": {"notes": ["The free electrons' plasma energy is 2.53 eV (3.0 across c and 1.3 along c). The plasmon is given for light polarised across c, where the crystal conducts best. With the transitions between bands, the lowest plasmon lies at 1.26 eV, where that polarisation's ε₁ rises through zero and ε₂, with the free electrons' part, is 1.8. By axis, the lowest plasmons are: 1.26 eV across c and none under 8 eV (a zero at 0.62 eV is too damped) along c.", "Up to 8 eV, the mean ε₂ of the transitions between bands has local peaks of 2.8 at 1.4 eV and 10 at 5.8 eV. For light polarised across c, the ε₂ of the transitions between bands is already over 1 at 0.3 eV, the lowest energy that is looked at, so no onset is given. But it falls under 1 higher up. Counting only energies below 5 eV, it stays there longest from 2.05 eV, and that stretch ends at 3.87 eV. It is over 1 at the plasmon, so no clear window, in which it would stay under 1, opens there.", "At 633 nm, depending on the polarisation, it reflects 8% across c and 16% along c, a contrast of 8 points.", "Between 0.5 and 5 eV, a small sphere of it in water absorbs with its most prominent peak at 1.09 eV, where its cross-section for each volume is 95 μm² per μm³ and ε is −3.6 + 0.82i for the polarisation that absorbs most. The sphere's plasmon needs ε₁ near −3.5 and a small ε₂.", "From 0.71 eV to 1.18 eV the crystal is hyperbolic: ε₁ is negative for one polarisation and positive for another, and in both larger in size than ε₂. The loss matters least at 1.04 eV, where ε is −5.1 + 0.96i across c and 5.0 + 0.19i along c. Its lower end is set by the positive ε₁, and just beyond it ε is 1.4 + 1.6i along c. Its upper end is set by the negative ε₁, and just beyond it ε is −1.1 + 1.1i across c."]}, "run_times": {"this_property": ["r²SCAN single point with independent-particle optics (7 atoms, 392 k-points, 196-point k-mesh for the optics, 92 bands, k·p interpolation between the k-points): 54 s on 4 vCPUs (AMD EPYC)."]}}